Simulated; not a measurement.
{"formula": "Mn5Si3", "space_group": "I4mm", "property": "electric field gradients and quadrupole couplings", "method": {"name": "r²SCAN", "program": "dft", "known_error": "In our tests on 74 crystals, none a known magnet or with a U, 83 quadrupole couplings lay typically 10% from the measured ones, but small ones can be far off, and in four salts with nearly degenerate d orbitals Fe's Mössbauer splittings were mostly 1.6 to 3 times too large."}, "notes": ["The gradients are for atoms at rest. Vzz is the tensor's principal value of largest size. A coupling is the size of eQVzz/h, for the isotope's tabulated quadrupole moment Q (Stone, IAEA, INDC(NDS)-0833, 2021). A site's number counts its element's sites in the structure's order.", "The gradients are those of the magnetic state, whose order, uneven filling of the orbitals or slight distortion can give a site a gradient or an asymmetry that the structure's symmetry forbids. Where it makes a site's atoms differ, the largest is given. An NQR line leaves out the hyperfine field of that order, which would split it.", "The remaining notes are on the crystal's structure and ground state.", "r²SCAN can give a metal moments that are too large, or that the real one lacks, and can choose the wrong order."], "caution": "Some of these results are doubtful; see the notes after them.", "values": {"sites": {"Mn1": {"Vzz_1e21_V_per_m2": -3.99, "asymmetry": 0.0, "Vzz_axis": "along c", "isotope": "55Mn", "quadrupole_coupling_size_MHz": 31.8, "highest_NQR_line_MHz": 9.55}, "Mn2": {"Vzz_1e21_V_per_m2": -3.69, "asymmetry": 0.69, "Vzz_axis": "at 28° to its shortest bond (to Mn)", "isotope": "55Mn", "quadrupole_coupling_size_MHz": 29.5, "highest_NQR_line_MHz": 8.2}, "Si1": {"Vzz_1e21_V_per_m2": -2.8, "asymmetry": 0.0}, "Si2": {"Vzz_1e21_V_per_m2": 2.79, "asymmetry": 0.12}}}, "structure": {"cell": {"a": 5.178, "c": 7.163}, "sites": [["Mn", "2a", 0, 0, 0], ["Mn", "8c", 0.2466, 0.2466, 0.2654], ["Si", "2a", 0, 0, 0.5201], ["Si", "4b", 0, 0.5, 0.0201]], "relaxed_in": "r²SCAN", "starting_structure": "a calculated one from the Alexandria database"}, "ground_state": {"method": "r²SCAN", "program": "dft", "energy_above_hull_meV_per_atom": 139, "magnetic_order": "antiferromagnetic", "kind_of_order_is_decided_in_this_method": false}, "notes_on_the_results": {"notes": ["By Löwdin's projections, Mn1's d orbitals hold 5.78 electrons, and dxy + dx²−y² − (dxz + dyz)/2 − dz² is −0.07, with z along the axis of Vzz; Mn2's d orbitals hold 5.92 electrons, and dxy + dx²−y² − (dxz + dyz)/2 − dz² is −0.07, with z along the axis of Vzz. These counts move charge from anions to cations, so they compare only between sites with like neighbours, and to about 0.03 electron. A positive imbalance makes Vzz more positive, but uneven p orbitals, which aren't counted, often outweigh it.", "At Si1 and Si2, a coarser mesh of k-points may change the gradient by up to a quarter, or by 0.04 × 10²¹ V/m² where it is small.", "The remaining notes are on the crystal's structure and ground state.", "The crystal's relaxation began in space group Im-3m with 8 atoms in the primitive cell, and didn't keep that symmetry.", "The crystal lies 139 meV per atom above another structure of this formula, a measured one (COD 9016260) in space group P6_3/mcm.", "The magnetic order is undecided, since the lowest states are too close to rank with confidence."]}, "run_times": {"this_property": ["r²SCAN single point with electric field gradients, 2 runs (16 atoms, spin-polarised): 22 s (490 k-points) and 68 s (972 k-points) on 16 vCPUs (AMD EPYC).", "r²SCAN single point (16 atoms, 490 k-points, spin-polarised): 38 s on 16 vCPUs (AMD EPYC).", "Together these used 34 vCPU-minutes."]}}